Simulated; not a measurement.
{"series": "The cleavage of D0₂₂ crystals on (1 0 0)", "what_changes": "the crystal", "about": "These values are gathered from the members' own records, and the series may have further members that aren't given here. A pair of members is compared in the methods that have both. The methods disagree on it if two put it in opposite orders, each by more than any stated margin, and it's otherwise too close to tell if one is within that margin. Signs are counted likewise. A percentage is null where the mean size is within the margin. Agreement between methods doesn't show that they're right.", "quantities": [{"quantity": "the lowest relaxed work of separation, in J/m²", "methods_and_checks": ["The work of separation is the energy to part the crystal at a cut, per unit area, and so is the sum of the two new faces' energies. The rigid one moves the two sides apart with no atom relaxed, and the traction is its slope with the opening. r²SCAN relaxed a member in VASP 6.6.1 (a patched build), and any other functional is a single point on its structures, strained to its own lattice but for HSE06 and r²SCAN+rVV10. The main method missed its check against published measurements, most of them taken from abstracts or at second hand: Griffith's toughness was off by 64% (1.3 MPa√m) at the median of 12 measured planes of metallic crystals, and too low in 9, as plastic flow adds to the real one, and the order was right in 60% of the pairs whose measurements differ by over 30%. The plane of lowest toughness was one that is seen to cleave most readily in 36 of 47 crystals."], "members": [{"member": "TiAl3", "note": "From either of two starts, a single point for PBEsol's value kept under half the moments of the state that it repeats, so it may be another magnetic state's. From either of two starts, a single point for RPBE's value kept under half the moments of the state that it repeats, so it may be another magnetic state's. r²SCAN gave the host's atoms at the faces moments of up to 0.31 μB, though the crystal isn't a magnet. It tends to overstate metals' magnetism.", "r2SCAN": 3.95, "PBEsol": 3.98, "RPBE": 3.38, "r2SCAN+rVV10": 4.29}, {"member": "VAl3", "note": "No wider cell was searched. From either of two starts, a single point for PBEsol's value kept under half the moments of the state that it repeats, so it may be another magnetic state's. From either of two starts, a single point for RPBE's value kept under half the moments of the state that it repeats, so it may be another magnetic state's. r²SCAN gave the host's atoms at the faces moments of up to 1.7 μB, though the crystal isn't a magnet. It tends to overstate metals' magnetism.", "r2SCAN": 4.04, "PBEsol": 4.19, "RPBE": 3.52, "r2SCAN+rVV10": 4.41}, {"member": "NbAl3", "r2SCAN": 4.35, "PBEsol": 4.37, "RPBE": 3.74, "r2SCAN+rVV10": 4.73}, {"member": "TaAl3", "r2SCAN": 4.32, "PBEsol": 4.3, "RPBE": 3.66, "r2SCAN+rVV10": 4.7}], "agreement": {"margin": 0.03, "all methods": {"on_each_member's_sign": {"agree": 4, "disagree": 0}, "on_each_pair's_order": {"agree": 5, "disagree": 0, "too_close_to_tell": 1}}, "PBEsol against r2SCAN": {"on_each_member's_sign": {"agree": 4, "disagree": 0}, "on_each_pair's_order": {"agree": 5, "disagree": 0, "too_close_to_tell": 1}, "mean_difference": 0.045, "mean_absolute_difference_as_percent_of_the_mean_size": 1.3, "mean_absolute_difference_in_changes_between_members_as_percent_of_their_mean_size": 35.1}, "RPBE against r2SCAN": {"on_each_member's_sign": {"agree": 4, "disagree": 0}, "on_each_pair's_order": {"agree": 5, "disagree": 0, "too_close_to_tell": 1}, "mean_difference": -0.59, "mean_absolute_difference_as_percent_of_the_mean_size": 14.2, "mean_absolute_difference_in_changes_between_members_as_percent_of_their_mean_size": 31.1}, "r2SCAN+rVV10 against r2SCAN": {"on_each_member's_sign": {"agree": 4, "disagree": 0}, "on_each_pair's_order": {"agree": 5, "disagree": 0, "too_close_to_tell": 1}, "mean_difference": 0.368, "mean_absolute_difference_as_percent_of_the_mean_size": 8.8, "mean_absolute_difference_in_changes_between_members_as_percent_of_their_mean_size": 8.8}}}, {"quantity": "the rigid work of separation, in J/m²", "methods_and_checks": ["The work of separation is the energy to part the crystal at a cut, per unit area, and so is the sum of the two new faces' energies. The rigid one moves the two sides apart with no atom relaxed, and the traction is its slope with the opening. r²SCAN relaxed a member in VASP 6.6.1 (a patched build), and any other functional is a single point on its structures, strained to its own lattice but for HSE06 and r²SCAN+rVV10. The main method missed its check against published measurements, most of them taken from abstracts or at second hand: Griffith's toughness was off by 64% (1.3 MPa√m) at the median of 12 measured planes of metallic crystals, and too low in 9, as plastic flow adds to the real one, and the order was right in 60% of the pairs whose measurements differ by over 30%. The plane of lowest toughness was one that is seen to cleave most readily in 36 of 47 crystals."], "members": [{"member": "TiAl3", "note": "From either of two starts, a single point for PBEsol's value kept under half the moments of the state that it repeats, so it may be another magnetic state's. From either of two starts, a single point for RPBE's value kept under half the moments of the state that it repeats, so it may be another magnetic state's. r²SCAN gave the host's atoms at the faces moments of up to 0.31 μB, though the crystal isn't a magnet. It tends to overstate metals' magnetism.", "r2SCAN": 3.97, "PBEsol": 4.0, "RPBE": 3.39, "r2SCAN+rVV10": 4.31}, {"member": "VAl3", "note": "No wider cell was searched. From either of two starts, a single point for PBEsol's value kept under half the moments of the state that it repeats, so it may be another magnetic state's. From either of two starts, a single point for RPBE's value kept under half the moments of the state that it repeats, so it may be another magnetic state's. r²SCAN gave the host's atoms at the faces moments of up to 1.7 μB, though the crystal isn't a magnet. It tends to overstate metals' magnetism.", "r2SCAN": 4.12, "PBEsol": 4.32, "RPBE": 3.62, "r2SCAN+rVV10": 4.48}, {"member": "NbAl3", "r2SCAN": 4.44, "PBEsol": 4.47, "RPBE": 3.83, "r2SCAN+rVV10": 4.81}, {"member": "TaAl3", "r2SCAN": 4.42, "PBEsol": 4.42, "RPBE": 3.77, "r2SCAN+rVV10": 4.81}], "agreement": {"margin": 0.03, "all methods": {"on_each_member's_sign": {"agree": 4, "disagree": 0}, "on_each_pair's_order": {"agree": 5, "disagree": 0, "too_close_to_tell": 1}}, "PBEsol against r2SCAN": {"on_each_member's_sign": {"agree": 4, "disagree": 0}, "on_each_pair's_order": {"agree": 5, "disagree": 0, "too_close_to_tell": 1}, "mean_difference": 0.065, "mean_absolute_difference_as_percent_of_the_mean_size": 1.5, "mean_absolute_difference_in_changes_between_members_as_percent_of_their_mean_size": 35.1}, "RPBE against r2SCAN": {"on_each_member's_sign": {"agree": 4, "disagree": 0}, "on_each_pair's_order": {"agree": 5, "disagree": 0, "too_close_to_tell": 1}, "mean_difference": -0.585, "mean_absolute_difference_as_percent_of_the_mean_size": 13.8, "mean_absolute_difference_in_changes_between_members_as_percent_of_their_mean_size": 28.1}, "r2SCAN+rVV10 against r2SCAN": {"on_each_member's_sign": {"agree": 4, "disagree": 0}, "on_each_pair's_order": {"agree": 5, "disagree": 0, "too_close_to_tell": 1}, "mean_difference": 0.365, "mean_absolute_difference_as_percent_of_the_mean_size": 8.6, "mean_absolute_difference_in_changes_between_members_as_percent_of_their_mean_size": 9.4}}}, {"quantity": "the peak of the rigid traction, in GPa", "methods_and_checks": ["The work of separation is the energy to part the crystal at a cut, per unit area, and so is the sum of the two new faces' energies. The rigid one moves the two sides apart with no atom relaxed, and the traction is its slope with the opening. r²SCAN relaxed a member in VASP 6.6.1 (a patched build), and any other functional is a single point on its structures, strained to its own lattice but for HSE06 and r²SCAN+rVV10. The main method missed its check against published measurements, most of them taken from abstracts or at second hand: Griffith's toughness was off by 64% (1.3 MPa√m) at the median of 12 measured planes of metallic crystals, and too low in 9, as plastic flow adds to the real one, and the order was right in 60% of the pairs whose measurements differ by over 30%. The plane of lowest toughness was one that is seen to cleave most readily in 36 of 47 crystals."], "members": [{"member": "TiAl3", "note": "From either of two starts, a single point for PBEsol's value kept under half the moments of the state that it repeats, so it may be another magnetic state's. From either of two starts, a single point for RPBE's value kept under half the moments of the state that it repeats, so it may be another magnetic state's. r²SCAN gave the host's atoms at the faces moments of up to 0.31 μB, though the crystal isn't a magnet. It tends to overstate metals' magnetism.", "r2SCAN": 25.7, "PBEsol": 24.6, "RPBE": 22.0, "r2SCAN+rVV10": 26.3}, {"member": "VAl3", "note": "No wider cell was searched. From either of two starts, a single point for PBEsol's value kept under half the moments of the state that it repeats, so it may be another magnetic state's. From either of two starts, a single point for RPBE's value kept under half the moments of the state that it repeats, so it may be another magnetic state's. r²SCAN gave the host's atoms at the faces moments of up to 1.7 μB, though the crystal isn't a magnet. It tends to overstate metals' magnetism.", "r2SCAN": 29.0, "PBEsol": 27.7, "RPBE": 25.2, "r2SCAN+rVV10": 29.6}, {"member": "NbAl3", "r2SCAN": 31.6, "PBEsol": 30.0, "RPBE": 27.2, "r2SCAN+rVV10": 32.2}, {"member": "TaAl3", "r2SCAN": 32.1, "PBEsol": 30.1, "RPBE": 27.4, "r2SCAN+rVV10": 32.7}], "agreement": {"margin": 0.3, "all methods": {"on_each_member's_sign": {"agree": 4, "disagree": 0}, "on_each_pair's_order": {"agree": 5, "disagree": 0, "too_close_to_tell": 1}}, "PBEsol against r2SCAN": {"on_each_member's_sign": {"agree": 4, "disagree": 0}, "on_each_pair's_order": {"agree": 5, "disagree": 0, "too_close_to_tell": 1}, "mean_difference": -1.5, "mean_absolute_difference_as_percent_of_the_mean_size": 5.1, "mean_absolute_difference_in_changes_between_members_as_percent_of_their_mean_size": 13.8}, "RPBE against r2SCAN": {"on_each_member's_sign": {"agree": 4, "disagree": 0}, "on_each_pair's_order": {"agree": 5, "disagree": 0, "too_close_to_tell": 1}, "mean_difference": -4.15, "mean_absolute_difference_as_percent_of_the_mean_size": 14.0, "mean_absolute_difference_in_changes_between_members_as_percent_of_their_mean_size": 16.5}, "r2SCAN+rVV10 against r2SCAN": {"on_each_member's_sign": {"agree": 4, "disagree": 0}, "on_each_pair's_order": {"agree": 6, "disagree": 0}, "mean_difference": 0.6, "mean_absolute_difference_as_percent_of_the_mean_size": 2.0, "mean_absolute_difference_in_changes_between_members_as_percent_of_their_mean_size": 0.0}}}, {"quantity": "Griffith's toughness at its least, in MPa√m", "methods_and_checks": ["The work of separation is the energy to part the crystal at a cut, per unit area, and so is the sum of the two new faces' energies. The rigid one moves the two sides apart with no atom relaxed, and the traction is its slope with the opening. r²SCAN relaxed a member in VASP 6.6.1 (a patched build), and any other functional is a single point on its structures, strained to its own lattice but for HSE06 and r²SCAN+rVV10. The main method missed its check against published measurements, most of them taken from abstracts or at second hand: Griffith's toughness was off by 64% (1.3 MPa√m) at the median of 12 measured planes of metallic crystals, and too low in 9, as plastic flow adds to the real one, and the order was right in 60% of the pairs whose measurements differ by over 30%. The plane of lowest toughness was one that is seen to cleave most readily in 36 of 47 crystals."], "members": [{"member": "TiAl3", "note": "From either of two starts, a single point for PBEsol's value kept under half the moments of the state that it repeats, so it may be another magnetic state's. From either of two starts, a single point for RPBE's value kept under half the moments of the state that it repeats, so it may be another magnetic state's. r²SCAN gave the host's atoms at the faces moments of up to 0.31 μB, though the crystal isn't a magnet. It tends to overstate metals' magnetism.", "r2SCAN": 0.93}, {"member": "VAl3", "note": "No wider cell was searched. From either of two starts, a single point for PBEsol's value kept under half the moments of the state that it repeats, so it may be another magnetic state's. From either of two starts, a single point for RPBE's value kept under half the moments of the state that it repeats, so it may be another magnetic state's. r²SCAN gave the host's atoms at the faces moments of up to 1.7 μB, though the crystal isn't a magnet. It tends to overstate metals' magnetism.", "r2SCAN": 1.01}, {"member": "NbAl3", "r2SCAN": 1.07}, {"member": "TaAl3", "r2SCAN": 1.08}]}]}